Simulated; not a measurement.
{"formula": "CaB2S4", "space_group": "Cccm", "property": "Seebeck coefficient against doping and temperature", "of": {"carriers": "holes"}, "method": {"name": "Boltzmann equation at a constant relaxation time, on r²SCAN's bands with spin–orbit coupling", "program": "The DFT code and BoltzTraP2 26.3.1", "known_error": "In our only tests with gaps over 1 eV in r²SCAN, on three oxides and TiCoSb, whose gaps reach 2.2 eV, it fell short of all 14 measured coefficients, typically by a third. Our checks add no k-points between the lines that a note describes, so a value can occasionally be off by several times what they show, above all where many bands cross near an edge, as in a supercell."}, "notes": ["Each mass is that of one parabolic band with as many holes and the same conductivity or Seebeck coefficient.", "The values without an axis are for grains of all orientations side by side.", "While one sign of carrier conducts, the coefficient depends on how the relaxation time changes with energy, and not on its length. The second set of values has scattering in proportion to the density of states, which in doped crystals missed measurements by more, nearly always falling short, and sometimes had the wrong sign.", "The highest power factor is sought among the dopings of 10¹⁷ to 10²¹ per cm³ that give the coefficient the carriers' own sign, and leave the Fermi level within 0.5 eV of the gap.", "Doping only moves the Fermi level in the static crystal's bands, which is crude at 10²¹ per cm³. Phonon drag and polarons are left out, and whether the crystal can be so doped or so heated isn't calculated.", "The remaining notes are on the crystal's structure and ground state.", "The gap in r²SCAN is typically 20 to 30% too narrow, by our tests."], "structure": {"cell": {"a": 5.179, "b": 9.852, "c": 9.879}, "sites": [["Ca", "4a", 0, 0, 0.25], ["B", "8l", 0.0004, 0.2549, 0], ["S", "8k", 0.25, 0.25, 0.1454], ["S", "8l", 0.2427, 0.8955, 0]], "relaxed_in": "r²SCAN", "starting_structure": "a guess, made by putting other elements into another crystal's structure, and relaxing or resizing it with learned potentials"}, "values": {"net_doping_per_cm3": [1e+18, 1e+19, 1e+20, 1e+21], "seebeck_coefficient_microvolt_per_K": {"300 K": [564, 368, 186, 54], "600 K": [660, 462, 268, 99], "900 K": [711, 512, 316, 134]}, "seebeck_coefficient_with_scattering_by_density_of_states_microvolt_per_K": {"300 K": [491, 296, 128, 36], "600 K": [598, 401, 212, 66], "900 K": [656, 458, 264, 93]}, "seebeck_coefficient_by_axis_microvolt_per_K": {"a": {"300 K": [561, 365, 184, 55], "600 K": [660, 462, 269, 101], "900 K": [712, 514, 318, 137]}, "b": {"300 K": [540, 344, 166, 47], "600 K": [640, 443, 251, 92], "900 K": [696, 497, 302, 126]}, "c": {"300 K": [644, 444, 233, 59], "600 K": [694, 496, 295, 106], "900 K": [730, 532, 333, 140]}}, "conductivity_over_relaxation_time_1e18_per_ohm_m_s": {"300 K": [0.042, 0.42, 4.1, 36], "600 K": [0.039, 0.39, 3.8, 34], "900 K": [0.036, 0.36, 3.5, 32]}, "conductivity_over_relaxation_time_by_axis_1e18_per_ohm_m_s": {"a": {"300 K": [0.039, 0.39, 3.8, 33], "600 K": [0.036, 0.36, 3.5, 32], "900 K": [0.033, 0.33, 3.3, 30]}, "b": {"300 K": [0.066, 0.65, 5.9, 40], "600 K": [0.051, 0.51, 4.9, 38], "900 K": [0.043, 0.43, 4.2, 35]}, "c": {"300 K": [0.021, 0.21, 2.7, 34], "600 K": [0.03, 0.3, 3.1, 33], "900 K": [0.031, 0.31, 3.1, 31]}}, "fermi_level_below_the_valence_band_top_eV": {"300 K": [-0.1, -0.04, 0.03, 0.19], "600 K": [-0.26, -0.14, -0.01, 0.18], "900 K": [-0.45, -0.27, -0.08, 0.15]}, "conductivity_mass_in_electron_masses": {"300 K": [0.67, 0.68, 0.69, 0.79], "600 K": [0.73, 0.73, 0.74, 0.83], "900 K": [0.79, 0.79, 0.8, 0.88]}, "seebeck_mass_in_electron_masses": {"300 K": [1.7, 1.7, 1.8, 1.8], "600 K": [1.8, 1.8, 1.8, 1.8], "900 K": [1.8, 1.8, 1.8, 1.7]}, "highest_power_factor_over_relaxation_time_1e10_W_per_m_K2_s": {"300 K": 16, "600 K": 38, "900 K": 59}, "doping_at_that_power_factor_per_cm3": {"300 K": 2e+20, "600 K": 4e+20, "900 K": 7e+20}, "seebeck_coefficient_at_that_power_factor_microvolt_per_K": {"300 K": 131, "600 K": 152, "900 K": 162}, "gap_of_these_bands_eV": 2.5}, "ground_state": {"method": "r²SCAN", "program": "dft", "energy_above_hull_meV_per_atom": 0, "magnetic_order": "none"}, "notes_on_the_results": {"notes": ["The bands have a gap of 2.50 eV, against a gap of 2.50 eV without spin–orbit coupling.", "Within 0.3 eV of their top, the valence bands have maxima at Γ (one valley), at the zone-boundary point k = (0, 1, 0) (one valley, 0.04 eV lower), at Γ (one valley, 0.21 eV lower) and at the zone-boundary point k = (0, 1, 0) (one valley, 0.29 eV lower). Here k is in the reciprocal axes of the conventional cell. Valleys with a barrier of under 15 meV between them count as one. Where two bands cross, the interpolation can make the crossing look like a valley.", "The sums count the calculated bands' states within 1.2 eV of the band edges, with BoltzTraP2's limit on the Fermi function's argument (fd._FD_XMAX) set to 60. For the second set, our script finds the mean squared velocity at each energy in bins of 0.005 meV, on up to eight randomly shifted k-meshes.", "BoltzTraP2 interpolated the bands from 705 k-points that symmetry leaves distinct, and misses further points near the edges by about 1 meV. The crystal's lattice planes lie up to 9.9 Å apart, so each k-point near a band edge was put on a line of 12 across the zone, at right angles to those planes. As a check, the sums were repeated with lines of half as many, and with a Fourier series that is smoother from one line to the next, each time with other random shifts. That changes the given tables of Seebeck coefficients and conductivities by 2% or less, with a coefficient's size taken as at least 86 μV/K and at most 500."]}, "run_times": {"this_property": ["r²SCAN+SOC single point with band energies, 3 runs (14 atoms, 48 k-points): from 15 s (bands at 40 k-points) to 36 s (bands at 151 k-points) on 16 vCPUs (AMD EPYC), summing to 77 s.", "r²SCAN+SOC single point with band energies, 2 runs (14 atoms, 48 k-points, bands at 216 k-points): 55 to 59 s each on 16 vCPUs (Intel Xeon).", "BoltzTraP2, band interpolation and Boltzmann transport, 3 runs (14 atoms, 9 bands): from 11 s to 12 s (both of those: 705 irreducible k-points) on 4 vCPUs (AMD EPYC), summing to 34 s.", "BoltzTraP2, band interpolation and search for valleys (14 atoms, 9 bands, 279 irreducible k-points): 2 s on 4 vCPUs (AMD EPYC).", "Together these used 53 vCPU-minutes."]}}